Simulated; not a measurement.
{"series": "Core levels after adsorption of XeF2 on monoclinic HfO₂(-111)", "what_changes": "how the surface is ended", "about": "These values are gathered from the members' own records, and the series may have further members that aren't given here. A pair of members is compared in the methods that have both. The methods disagree on it if two put it in opposite orders, each by more than any stated margin, and it's otherwise too close to tell if one is within that margin. Signs are counted likewise. A percentage is null where the mean size is within the margin. Agreement between methods doesn't show that they're right.", "quantities": [{"quantity": "F 1s binding energy from the clean face's vacuum level, in eV", "methods_and_checks": ["Plane-wave PAW DFT in VASP 6.6.1, as the difference of total energies with and without a core hole, corrected on a surface for the hole's periodic images. Each functional takes the same structure, which r²SCAN+rVV10 in our DFT code relaxed, mostly from a learned potential's proposal. Each element's binding energies are tied to one measured line, so the functionals' agreement on their size shows little, and it's their changes between members that test them. The runs have a frozen core, and on our test molecules r²SCAN's 2p shifts of Al, Si, P and S were on average 6 to 7% larger than all-electron PySCF's, by up to 0.6 eV, and some metals' were off by as large a share or more. A small shift whose initial- and final-state parts nearly cancel can be off by a larger one. A member with unlike atoms of an element gives the sort that its note names. Unless the quantity names an element, that atom can be of another element from one member to the next, as the one that binds comes first. Outside metals each face has its own zero, its vacuum level, so a change of binding energy between faces includes that of their potentials, and spectra wouldn't show it as it stands. Members can differ in their site and coverage, and their own records have the known errors."], "members": [{"member": "bare monoclinic HfO₂(-111)", "note": "1s of F in XeF2, bonded to Xe, and to Hf of the surface; its own record has a doubt; its sort is unchecked against measurements. Its energy was slow to settle, probably as electrons drifted into a level that the hole pulls down, so every functional's value may include some or all of that transfer.", "HSE06": 690.95, "PBEsol": 690.91}, {"member": "fluorinated monoclinic HfO₂(-111), with 18.3 F per nm²", "note": "1s of F in XeF2, bonded to Xe, and to Hf of the surface; its sort is unchecked against measurements", "r²SCAN": 692.26, "HSE06": 692.18, "PBEsol": 692.23}, {"member": "hydroxylated monoclinic HfO₂(-111), with 2.3 terminal OH and 2.3 bridging OH per nm²", "note": "1s of F in XeF2, bonded to Xe, and to Hf of the surface; its own record has a doubt; its sort is unchecked against measurements. Its energy was slow to settle, probably as electrons drifted into a level that the hole pulls down, so every functional's value may include some or all of that transfer.", "HSE06": 690.59, "PBEsol": 690.57}]}, {"quantity": "shift from free XeF2's F bonded to Xe, in eV", "methods_and_checks": ["Plane-wave PAW DFT in VASP 6.6.1, as the difference of total energies with and without a core hole, corrected on a surface for the hole's periodic images. Each functional takes the same structure, which r²SCAN+rVV10 in our DFT code relaxed, mostly from a learned potential's proposal. Each element's binding energies are tied to one measured line, so the functionals' agreement on their size shows little, and it's their changes between members that test them. The runs have a frozen core, and on our test molecules r²SCAN's 2p shifts of Al, Si, P and S were on average 6 to 7% larger than all-electron PySCF's, by up to 0.6 eV, and some metals' were off by as large a share or more. A small shift whose initial- and final-state parts nearly cancel can be off by a larger one. A member with unlike atoms of an element gives the sort that its note names. Unless the quantity names an element, that atom can be of another element from one member to the next, as the one that binds comes first. Outside metals each face has its own zero, its vacuum level, so a change of binding energy between faces includes that of their potentials, and spectra wouldn't show it as it stands. Members can differ in their site and coverage, and their own records have the known errors."], "members": [{"member": "bare monoclinic HfO₂(-111)", "note": "1s of F in XeF2, bonded to Xe, and to Hf of the surface; counted from free XeF2's F bonded to Xe; its own record has a doubt; its sort is unchecked against measurements. Its energy was slow to settle, probably as electrons drifted into a level that the hole pulls down, so every functional's value may include some or all of that transfer.", "HSE06": -0.27, "PBEsol": -0.55}, {"member": "fluorinated monoclinic HfO₂(-111), with 18.3 F per nm²", "note": "1s of F in XeF2, bonded to Xe, and to Hf of the surface; counted from free XeF2's F bonded to Xe; its sort is unchecked against measurements", "r²SCAN": 0.92, "HSE06": 0.96, "PBEsol": 0.77}, {"member": "hydroxylated monoclinic HfO₂(-111), with 2.3 terminal OH and 2.3 bridging OH per nm²", "note": "1s of F in XeF2, bonded to Xe, and to Hf of the surface; counted from free XeF2's F bonded to Xe; its own record has a doubt; its sort is unchecked against measurements. Its energy was slow to settle, probably as electrons drifted into a level that the hole pulls down, so every functional's value may include some or all of that transfer.", "HSE06": -0.63, "PBEsol": -0.89}]}, {"quantity": "shift from the substrate's own line, of a surface atom that the species has changed, in eV", "methods_and_checks": ["Plane-wave PAW DFT in VASP 6.6.1, as the difference of total energies with and without a core hole, corrected on a surface for the hole's periodic images. Each functional takes the same structure, which r²SCAN+rVV10 in our DFT code relaxed, mostly from a learned potential's proposal. Each element's binding energies are tied to one measured line, so the functionals' agreement on their size shows little, and it's their changes between members that test them. The runs have a frozen core, and on our test molecules r²SCAN's 2p shifts of Al, Si, P and S were on average 6 to 7% larger than all-electron PySCF's, by up to 0.6 eV, and some metals' were off by as large a share or more. A small shift whose initial- and final-state parts nearly cancel can be off by a larger one. A member with unlike atoms of an element gives the sort that its note names. Unless the quantity names an element, that atom can be of another element from one member to the next, as the one that binds comes first. Outside metals each face has its own zero, its vacuum level, so a change of binding energy between faces includes that of their potentials, and spectra wouldn't show it as it stands. Members can differ in their site and coverage, and their own records have the known errors."], "members": [{"member": "bare monoclinic HfO₂(-111)", "note": "4f7/2 of surface Hf bonded to 6 O, and to F of the species; its sort is unchecked against measurements", "r²SCAN": 0.18, "HSE06": 0.2, "PBEsol": 0.17}, {"member": "fluorinated monoclinic HfO₂(-111), with 18.3 F per nm²", "note": "4f7/2 of surface Hf bonded to 3 O and 4 F, and to F of the species; its sort is unchecked against measurements", "r²SCAN": 1.05, "HSE06": 1.07, "PBEsol": 1.0}, {"member": "hydroxylated monoclinic HfO₂(-111), with 2.3 terminal OH and 2.3 bridging OH per nm²", "note": "4f7/2 of surface Hf bonded to 6 O, and to F of the species; its sort is unchecked against measurements", "r²SCAN": 0.23, "HSE06": 0.25, "PBEsol": 0.22}], "agreement": {"margin": 0.1, "all methods": {"on_each_member's_sign": {"agree": 3, "disagree": 0}, "on_each_pair's_order": {"agree": 2, "disagree": 0, "too_close_to_tell": 1}}, "HSE06 against r²SCAN": {"on_each_member's_sign": {"agree": 3, "disagree": 0}, "on_each_pair's_order": {"agree": 2, "disagree": 0, "too_close_to_tell": 1}, "mean_difference": 0.02, "mean_absolute_difference_as_percent_of_the_mean_size": 4.1, "mean_absolute_difference_in_changes_between_members_as_percent_of_their_mean_size": 0.0}, "PBEsol against r²SCAN": {"on_each_member's_sign": {"agree": 3, "disagree": 0}, "on_each_pair's_order": {"agree": 2, "disagree": 0, "too_close_to_tell": 1}, "mean_difference": -0.0233, "mean_absolute_difference_as_percent_of_the_mean_size": 4.8, "mean_absolute_difference_in_changes_between_members_as_percent_of_their_mean_size": 4.6}}}]}